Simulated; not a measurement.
{"formula": "Na2CoAuH6", "space_group": "P-3m1", "property": "spin–orbit splittings at the band edges", "method": {"name": "r²SCAN with spin–orbit coupling", "program": "dft", "known_error": "In our tests on 11 semiconductors with no atom heavier than tellurium, r²SCAN's split-off energies were typically 5% under the measured ones (in Carrier and Wei, arXiv:cond-mat/0403409), while its gaps are usually too narrow, and its spin splittings have had only one test against measurement (Sakano et al., arXiv:1205.3005)."}, "notes": ["The bands, and so the gap, were made self-consistent with spin–orbit coupling, with no atom moved.", "The crystal has an inversion, which with time reversal keeps every level twofold, so no band's spins are split.", "The remaining notes are on the crystal's structure and ground state.", "The gap in r²SCAN is typically 20 to 30% too narrow, by our tests.", "With spin–orbit coupling a gap in r²SCAN is usually too narrow, so it needn't be nearer the real one than the gap without.", "r²SCAN puts the magnetic metals Cr, Fe and Co too low in energy beside many of their compounds, so this crystal's energy above the hull may be too high."], "structure": {"cell": {"a": 5.005, "c": 5.055}, "sites": [["Na", "2d", "1/3", "2/3", 0.187], ["Co", "1a", 0, 0, 0], ["Au", "1b", 0, 0, 0.5], ["H", "6i", 0.1482, 0.8518, 0.833]], "relaxed_in": "r²SCAN", "starting_structure": "a calculated one from the Alexandria database"}, "values": {"r²SCAN_gap_without_the_coupling_eV": 1.34, "r²SCAN_gap_with_the_coupling_eV": 1.13, "valence_top_at": "A", "conduction_bottom_at": "L", "valence_spin_splitting_meV": 0, "valence_spin_splitting_coefficient_α_eV_Å": 0, "conduction_spin_splitting_meV": 0, "conduction_spin_splitting_coefficient_α_eV_Å": 0}, "ground_state": {"method": "r²SCAN", "program": "dft", "energy_above_hull_meV_per_atom": 51, "magnetic_order": "none"}, "notes_on_the_results": {"notes": ["Without the coupling, neither edge is a threefold level that lies clear of the other bands, so no split-off energy is given."]}, "run_times": {"this_property": ["r²SCAN+SOC single point with band energies (10 atoms, 5×5×5 k-mesh, with a search for the band edges over many further k-points): 8 s on 16 vCPUs (Intel Xeon)."]}}